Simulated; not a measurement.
{"formula": "Ag2PdCl2F2", "space_group": "Cmce", "property": "relaxed structure and formation energy", "method": {"name": "r²SCAN", "program": "dft", "known_error": "On oxides and halides in our tests, it missed measured formation enthalpies by 0.07 eV per atom and volumes by 1% on average. Its competing phases and elements may have used any of our builds. Put on one zero, their energies agreed within 0.13 meV per atom in nine of ten, but about one magnetic run in fifty ended in another state."}, "notes": ["The hull is built from a list of measured and predicted phases of these elements, in the same method. Most of those were relaxed by a learned potential and then loosely by DFT, which in a few left the potential's cell as it was.", "In our tests the cohesive energies of 22 transition metals missed by 0.4 eV per atom on average, and a compound carries its elements' errors in proportion.", "Our list of phases has no other structure of this formula, so none was compared.", "r²SCAN puts Cu's and Ag's filled d levels too high, so such a compound's gap is typically 1 to 2 eV too narrow, and can close."], "structure": {"cell": {"a": 8.438, "b": 7.749, "c": 8.235}, "sites": [["Ag", "8e", 0.25, 0.2155, 0.25], ["Pd", "4a", 0, 0, 0], ["Cl", "8d", 0.274, 0, 0], ["F", "8f", 0, 0.1658, 0.8192]], "relaxed_in": "r²SCAN", "before_relaxation": {"source": "a calculated one, made by putting other elements into a structure from the Materials Project or the Crystallography Open Database and relaxing it with the learned potential PET-OMat", "space_group": "Cmce", "cell": {"a": 8.771, "b": 8.075, "c": 8.08}, "sites": [["Ag", "8e", 0.25, 0.2209, 0.25], ["Pd", "4a", 0, 0, 0], ["Cl", "8d", 0.2637, 0, 0], ["F", "8f", 0, 0.1748, 0.8263]]}}, "values": {"formation_energy_eV_per_atom": -0.966, "energy_above_hull_meV_per_atom": 7, "cohesive_energy_eV_per_atom": 2.99, "band_gap_eV": 1.06, "gap_is_direct": false, "least_direct_gap_eV": 1.17, "density_g_per_cm3": 5.32, "volume_Å3_per_atom": 19.23, "magnetic_order": "none", "dimensions_of_bonding": 3, "is_polar": false, "nearest_neighbours_Å": {"Pd–F": 1.97, "Pd–Cl": 2.31, "Ag–F": 2.37}, "neighbours": {"Ag": "2 F at 2.37 Å (134° apart) and 4 Cl (2 at 2.66 and 2 at 3.02 Å)", "Pd": "2 F at 1.97 Å (180° apart) and 2 Cl at 2.31 Å [PdF₂Cl₂ square]", "Cl": "1 Pd at 2.31 Å and 4 Ag (2 at 2.66 and 2 at 3.02 Å)", "F": "1 Pd at 1.97 Å and 2 Ag at 2.37 Å"}, "shortest_distances_of_other_pairs_Å": {"Ag–Pd": 3.39, "Ag–Ag": 3.87}, "lowest_mixture_of_other_formulas": [{"formula": "AgCl", "space_group": "Fm-3m", "share_of_atoms": 0.571, "formation_energy_eV_per_atom": -0.642, "structure_is_from": "the Materials Project"}, {"formula": "PdF2", "space_group": "Pa-3", "share_of_atoms": 0.429, "formation_energy_eV_per_atom": -1.412, "structure_is_from": "the Materials Project"}], "energy_above_that_mixture_meV_per_atom": 7}, "notes_on_the_results": {"notes": ["DFT reaches this structure both by itself and after a learned potential has taken the relaxation's first steps. No distortion of lower symmetry was looked for, except any that an order of spins or orbitals brings, so the crystal may be unstable against one.", "Through its 4 Cl and 2 F, Ag shares edges with 4 Ag and 2 Pd, and corners with 6 Ag (Ag–F/Cl–Ag 126 to 172°) and 2 Pd. Through its 2 Cl and 2 F, Pd shares edges with 4 Ag, and corners with 4 Ag.", "The formation energy is relative to fcc Ag, fcc Pd (ferromagnetic in r²SCAN, unlike the real metal; the moments lower that metal by about 10 meV per Pd atom), Cl₂ molecules and F₂ molecules.", "The PdF₂ in the mixture lies 2 meV per atom below its usual form, which is in space group P4_2/mnm (COD 2310524).", "No lower state came from starting with parallel or opposed spins.", "The band gap is indirect, from Γ to a point near k = (0, 0.67, 0). The least direct gap lies at Γ. Here k is in the reciprocal axes of the conventional cell."]}, "run_times": {"relaxation_and_ground_state": ["The learned potential PET-MAD, first guess at the structure, which DFT may not use (14 atoms): 15 s on 4 vCPUs (AMD EPYC).", "r²SCAN single point, 6 runs (14 atoms): from 8 s (32 k-points, light settings) to 28 s (32 k-points, spin-polarised, light settings) on 4 vCPUs, summing to 1.9 min.", "r²SCAN relaxation, 2 runs (14 atoms, 32 k-points): 17 s (5 steps) and 23 s (9 steps) on 4 vCPUs (AMD EPYC).", "r²SCAN single point with band energies, 2 runs (14 atoms, 32 k-points): 27 s (bands at 11 k-points) and 41 s (bands at 54 k-points) on 4 vCPUs (Intel Xeon).", "Together these used 16 vCPU-minutes."]}}